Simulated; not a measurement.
{"formula": "SrAgBiCl6", "space_group": "P-31c", "property": "relaxed structure and formation energy", "method": {"name": "r²SCAN+rVV10", "program": "dft"}, "notes": ["A learned potential took the relaxation's first steps, and DFT finished it. No distortion of lower symmetry was looked for, except any that an order of spins or orbitals brings, so the crystal may be unstable against one.", "The values with spin–orbit coupling rest on a further run, with no atom moved. All the others leave it out. In our tests on four compounds of Pb, formation energies lay 0.12 eV per atom below measured enthalpies on average without the coupling, and 0.03 below with it.", "The hull is built from a list of measured and predicted phases of these elements, in the same method. Most of those were relaxed by a learned potential and then loosely by DFT, which in a few left the potential's cell as it was.", "In our tests the cohesive energies of 22 transition metals missed by 0.4 eV per atom on average, and a compound carries its elements' errors in proportion.", "Without spin–orbit coupling, which lowers free atoms of Tl, Pb, Bi and Po, the cohesive energy is too high.", "Our list of phases has no other structure of this formula, so none was compared.", "r²SCAN+rVV10 puts Cu's and Ag's filled d levels too high, so such a compound's gap is typically 1 to 2 eV too narrow, and can close.", "With spin–orbit coupling a gap in r²SCAN+rVV10 is usually too narrow, so it needn't be nearer the real one than the gap without."], "structure": {"cell": {"a": 7.089, "c": 11.678}, "sites": [["Ag", "2b", 0, 0, 0], ["Sr", "2c", "1/3", "2/3", 0.25], ["Bi", "2d", "2/3", "1/3", 0.25], ["Cl", "12i", 0.0179, 0.3428, 0.6208]], "relaxed_in": "r²SCAN+rVV10", "before_relaxation": {"source": "a calculated one from the Alexandria database", "space_group": "P-31c", "cell": {"a": 7.184, "c": 12.092}, "sites": [["Ag", "2b", 0, 0, 0], ["Sr", "2c", "1/3", "2/3", 0.25], ["Bi", "2d", "2/3", "1/3", 0.25], ["Cl", "12i", 0.0188, 0.3458, 0.6238]]}}, "values": {"formation_energy_eV_per_atom": -1.622, "energy_above_hull_meV_per_atom": 52, "cohesive_energy_eV_per_atom": 3.35, "band_gap_eV": 3.2, "gap_is_direct": false, "least_direct_gap_eV": 3.39, "density_g_per_cm3": 4.03, "volume_Å3_per_atom": 28.24, "magnetic_order": "none", "formation_energy_with_spin_orbit_eV_per_atom": -1.573, "band_gap_with_spin_orbit_eV": 2.48, "least_direct_gap_with_spin_orbit_eV": 2.62, "dimensions_of_bonding": 3, "is_polar": false, "nearest_neighbours_Å": {"Bi–Cl": 2.72, "Ag–Cl": 2.76, "Sr–Cl": 2.88}, "neighbours": {"Ag": "6 Cl at 2.76 Å [AgCl₆ octahedron, angles 84 to 96°]", "Sr": "6 Cl at 2.88 Å [SrCl₆ octahedron, angles 83 to 95°]", "Bi": "6 Cl at 2.72 Å [BiCl₆ octahedron, angles 86 to 92°]", "Cl": "1 Bi at 2.72 Å, 1 Ag at 2.76 Å and 1 Sr at 2.88 Å"}, "lowest_mixture_of_other_formulas": [{"formula": "BiCl3", "space_group": "Cmc2_1", "share_of_atoms": 0.444, "formation_energy_eV_per_atom": -1.23, "structure_is_from": "our own calculations"}, {"formula": "SrCl2", "space_group": "Pnma", "share_of_atoms": 0.333, "formation_energy_eV_per_atom": -2.932, "structure_is_by_analogy": true}, {"formula": "AgCl", "space_group": "Fm-3m", "share_of_atoms": 0.222, "formation_energy_eV_per_atom": -0.673, "structure_is_from": "the Materials Project"}], "energy_above_that_mixture_meV_per_atom": 52}, "notes_on_the_results": {"notes": ["Through its 6 Cl, Ag shares corners with 6 Sr and 6 Bi. Through its 6 Cl, Sr shares edges with 3 Bi, and corners with 6 Ag. Through its 6 Cl, Bi shares edges with 3 Sr, and corners with 6 Ag.", "The formation energy is relative to fcc Ag, fcc Sr (ferromagnetic in r²SCAN+rVV10, unlike the real metal; the moments lower that metal by about 8 meV per Sr atom), rhombohedral Bi and Cl₂ molecules.", "The SrCl₂ in the mixture lies 9 meV per atom below a measured form, which is in space group Fm-3m (COD 1541509).", "No moments survive from a start with parallel spins.", "The band gap is indirect, from M to a point near k = (0.33, 0.33, 0.43). The least direct gap lies at a point near k = (0.67, −0.33, 0.42). Here k is in the reciprocal axes of the conventional cell."], "on_the_method": {"known_error": "On compounds with a large volume per atom in our tests, it missed measured formation enthalpies by 0.06 eV per atom and volumes by 1.7% on average. Its competing phases and elements may have used any of our builds. Put on one zero, their energies agreed within 0.13 meV per atom in nine of ten, but about one magnetic run in fifty ended in another state."}}, "run_times": {"relaxation_and_ground_state": ["The learned potential PET-MAD, first guess at the structure, which DFT may not use (18 atoms): 9 s on 4 vCPUs (AMD EPYC).", "r²SCAN+rVV10 single point, 3 runs (18 atoms): from 12 s (18 k-points) to 31 s (32 k-points, spin-polarised) on 4 vCPUs (Intel Xeon), summing to 71 s.", "r²SCAN+rVV10 relaxation (18 atoms, 32 k-points, 5 steps): 11 s on 16 vCPUs (Intel Xeon).", "r²SCAN+rVV10 single point with band energies, 2 runs (18 atoms, 32 k-points): 9 s (bands at 13 k-points) and 14 s (bands at 26 k-points) on 16 vCPUs (Intel Xeon).", "r²SCAN+rVV10+SOC single point with band energies, 2 runs (18 atoms, 18 k-points): 9 s (bands at 10 k-points) and 22 s (with a search for the band edges over many further k-points) on 16 vCPUs.", "Together these used 23 vCPU-minutes."]}}